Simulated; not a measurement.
{"material": "amorphous SiO₂/largely crystalline HfO₂ with an oxide layer of 75% Sn and 25% Ce", "family": "dipole layers between amorphous silica and largely crystalline hafnia", "design": {"dopant": "Sn", "codopant": "Ce", "share": 25}, "added_cations_1e14_per_cm2": {"Ce": 1.81, "Sn": 5.44}, "method": "Learned potentials made this structure. NEP89 quenched the two films, and PET-MAD relaxed them, and then, with every mass set to 25 u, melted the middle of the stack at 5000 K, held it at 3200 K for 4.5 ps, cooled it to 1400 K in 9 ps and then to 100 K, and relaxed it. r²SCAN at 500 eV (PAW, Γ point, dipole correction) then relaxed it for up to 12 steps, towards 0.12 eV/Å. Atoms tagged 0 stayed where the potentials put them, and those tagged 2 moved as one body. The undoped stacks' and crystalline oxides' values were calculated beforehand in the DFT code, with the same PAW files. A threshold shift is the vacuum step of a blank, which is the same stack with a layer of HfO₂, less this stack's.", "check_against_measurements": "This method missed its check: for six elements, differences between mean shifts were 0.32 V off, where 0.25 was allowed and predicting no change gives 0.44. That supports a large change's direction, and not its size. The other quantities are unchecked. No measured shift was compared for Ce. No measured shift was compared for Sn.", "limits": "There is no silicon channel, gate metal or fixed charge, and the layer was put at the interface by hand. The potentials have no explicit long-range electrostatics. PET-MAD's energies favour large dipoles more than r²SCAN's do, so it probably exaggerates differences between layers. The slab's free faces can set its gap. The melt's height is fixed by an assumed volume for each oxide, which the added thickness mostly repeats.", "note": "This is one small glass. Its step scatters from glass to glass by 0.6 to 1.2 V, depending on the layer, so only the mean of many is a prediction. A state's shares are as the DFT code divides it among the atoms, and another division would give other shares.", "zero_of_the_shifts": "The blank only adds HfO₂ to HfO₂, which should shift nothing, yet its vacuum step lies 0.26 ± 0.05 V from that of the stack with no layer, for an unknown cause. So the zero of these shifts is unsure by about that much, and those from the blank were mostly more negative than the measured ones. This layer's mean shift is negative from the blank and positive from the stack with no layer, so the calculation doesn't show which way it moves a threshold.", "threshold_shift_of_all_cells_V": {"mean": -0.17, "standard_error": 0.061, "cells": 120, "mean_from_the_stack_with_no_layer": 0.108}, "r2SCAN": {"vacuum_step_hafnia_less_silica_eV": -0.812, "slab_gap_eV": 1.596, "highest_filled_state_shares": {"O": 0.93, "Si": 0.0, "Hf": 0.05, "Sn": 0.0, "Ce": 0.01}, "lowest_empty_state_shares": {"O": 0.05, "Si": 0.0, "Hf": 0.01, "Sn": 0.0, "Ce": 0.94}, "threshold_shift_V": -0.557, "largest_force_left_eV_per_angstrom": 0.086, "dopants": {"Ce": {"effective_coordination_number": 6.05, "oxygen_bond_angstrom": 2.298, "share_of_its_oxygens_on_Si": 0.29, "share_of_its_oxygens_on_Hf": 0.86}, "Sn": {"effective_coordination_number": 4.73, "oxygen_bond_angstrom": 2.007, "share_of_its_oxygens_on_Si": 0.57, "share_of_its_oxygens_on_Hf": 0.35}}, "Si_O_Si_bridges": 39, "oxygens_on_one_Si": 18, "O_O_bonds": 0}, "structure_from_the_learned_potentials": {"cell_angstrom": [10.5, 10.5, 29.0], "elements": "O O Si O O O O Si Si O O Si O O O Si O O Si Si Si O O Si O O O Si O O Si Si O O O O O Si Si O O O Si Si O O Si O O Si O O O O O O O O O Si O Si Si O O O O Si Si O O Si Hf O O O Hf Hf O O O Hf O Hf O Hf Hf O O Hf Hf O O O O Hf O O O O Hf Hf O Hf Hf O O O O O O O O O Hf Hf Hf Hf O O O O O Hf O O Hf O O O O Hf O O O Hf Hf O O O Hf O O O O Sn O O O Ce O Sn O O Sn O O Sn O O Ce Sn Sn O O O O O", "tags": "100010111010110001101101111100110011101101010001000101011110010100001000112212121111212222222122211212122112112211121222122111111112122211221221111111111111111111111111", "positions_angstrom": [[9.027, 3.266, 9.248], [0.514, 7.755, 7.825], [7.578, 5.099, 5.863], [5.448, 2.96, 7.218], [1.489, 7.535, 11.613], [6.96, 9.418, 5.646], [3.499, 2.844, 11.99], [9.313, 4.636, 10.065], [2.79, 0.43, 9.344], [1.35, 4.02, 5.279], [4.553, 4.889, 14.169], [0.034, 3.964, 6.263], [1.481, 1.165, 9.892], [4.596, 8.572, 12.536], [3.249, 5.728, 5.509], [6.077, 6.374, 8.117], [7.47, 6.648, 5.29], [9.708, 6.027, 9.341], [9.046, 1.688, 9.755], [3.808, 7.034, 6.273], [4.732, 3.022, 10.934], [5.778, 4.067, 11.563], [5.039, 7.69, 5.444], [10.08, 5.039, 12.666], [0.613, 8.18, 14.103], [7.709, 0.932, 10.228], [5.396, 1.629, 10.44], [6.508, 5.425, 11.103], [6.71, 7.757, 7.55], [0.316, 5.029, 7.455], [6.303, 0.489, 9.633], [6.782, 8.649, 15.265], [4.504, 6.445, 7.647], [2.979, 3.756, 7.35], [1.59, 1.064, 13.229], [3.347, 10.224, 10.735], [10.452, 4.418, 11.228], [4.164, 3.02, 8.174], [0.272, 8.008, 12.57], [3.613, 7.324, 15.23], [4.05, 3.232, 5.026], [1.864, 6.069, 9.462], [5.555, 2.891, 5.611], [2.572, 7.413, 16.436], [9.461, 0.794, 8.457], [3.743, 1.508, 8.583], [9.966, 0.881, 6.928], [5.74, 9.547, 10.177], [0.534, 10.145, 6.615], [2.902, 4.169, 5.759], [2.411, 9.718, 8.355], [6.057, 6.161, 9.728], [6.595, 4.036, 5.099], [6.443, 6.388, 12.445], [0.008, 2.388, 6.651], [8.019, 5.028, 10.89], [3.759, 7.696, 10.238], [3.301, 5.802, 11.994], [9.708, 6.692, 12.521], [0.559, 6.25, 8.466], [9.084, 4.483, 5.698], [4.418, 8.994, 10.979], [1.488, 8.949, 7.269], [4.294, 3.805, 9.567], [8.576, 0.774, 6.118], [6.12, 1.372, 5.436], [6.996, 5.216, 7.399], [7.029, 0.372, 6.372], [2.588, 6.72, 10.777], [2.605, 8.134, 6.383], [6.599, 0.377, 7.997], [6.583, 7.89, 5.926], [4.042, 3.877, 19.885], [2.969, 8.97, 20.268], [6.464, 5.526, 23.965], [1.546, 0.278, 22.159], [6.907, 5.618, 18.491], [2.656, 9.025, 22.441], [7.578, 8.855, 16.632], [9.322, 3.777, 21.961], [5.472, 9.099, 20.075], [1.673, 9.087, 18.645], [8.222, 9.035, 20.289], [9.572, 3.977, 19.767], [4.022, 2.028, 23.93], [0.356, 4.612, 15.928], [0.07, 0.275, 23.547], [4.076, 0.279, 21.965], [9.271, 2.028, 23.921], [2.659, 2.028, 22.45], [7.906, 5.526, 22.438], [9.269, 5.531, 23.917], [6.466, 9.021, 23.966], [2.909, 2.047, 20.249], [1.213, 2.026, 23.974], [5.321, 0.273, 23.55], [4.073, 3.775, 21.966], [3.226, 0.134, 18.248], [0.191, 7.796, 18.112], [6.792, 3.774, 22.159], [4.405, 0.389, 16.457], [5.32, 7.273, 23.544], [0.155, 5.574, 19.991], [5.32, 3.774, 23.551], [7.908, 2.025, 22.443], [8.111, 5.477, 20.302], [5.162, 2.149, 16.159], [1.543, 3.776, 22.16], [5.439, 5.34, 19.821], [6.226, 7.067, 14.961], [9.32, 7.275, 21.954], [6.792, 0.275, 22.156], [5.511, 9.659, 15.26], [3.003, 5.568, 20.323], [7.095, 1.927, 18.639], [0.068, 3.776, 23.549], [7.014, 8.96, 18.638], [2.656, 5.528, 22.444], [1.212, 5.529, 23.968], [9.324, 0.28, 21.959], [3.092, 7.452, 18.038], [4.07, 7.274, 21.96], [6.465, 2.022, 23.97], [4.406, 0.301, 19.863], [0.036, 2.703, 15.49], [0.12, 2.18, 19.888], [9.656, 0.295, 19.878], [8.114, 1.96, 20.332], [3.357, 3.627, 17.968], [0.9, 4.812, 13.594], [7.972, 3.73, 18.34], [0.068, 7.276, 23.541], [5.754, 0.211, 18.068], [1.539, 7.276, 22.149], [4.023, 9.024, 23.916], [7.906, 9.025, 22.436], [4.271, 7.246, 19.771], [1.477, 6.235, 16.271], [6.79, 7.275, 22.148], [1.214, 9.023, 23.966], [9.674, 7.271, 19.851], [9.272, 9.027, 23.911], [4.021, 5.529, 23.921], [10.242, 9.35, 11.835], [9.971, 10.28, 15.578], [4.338, 3.975, 16.157], [5.851, 4.856, 16.97], [8.238, 7.178, 18.406], [8.722, 4.581, 13.416], [10.006, 8.26, 16.039], [0.549, 0.26, 18.273], [7.973, 6.369, 13.982], [9.791, 1.744, 11.176], [8.268, 0.304, 18.404], [0.723, 0.532, 11.592], [5.423, 2.184, 19.715], [8.076, 8.415, 14.214], [2.842, 4.192, 13.29], [1.834, 8.874, 16.476], [2.512, 3.806, 15.276], [1.592, 2.155, 18.226], [0.852, 0.997, 15.035], [4.667, 6.874, 13.61], [9.293, 6.012, 15.558], [5.741, 7.358, 18.345], [2.536, 1.113, 16.04], [0.28, 9.083, 20.206], [0.253, 3.946, 17.847]]}, "structure_after_r2SCAN": {"cell_angstrom": [10.5, 10.5, 29.0], "elements": "O O Si O O O O Si Si O O Si O O O Si O O Si Si Si O O Si O O O Si O O Si Si O O O O O Si Si O O O Si Si O O Si O O Si O O O O O O O O O Si O Si Si O O O O Si Si O O Si Hf O O O Hf Hf O O O Hf O Hf O Hf Hf O O Hf Hf O O O O Hf O O O O Hf Hf O Hf Hf O O O O O O O O O Hf Hf Hf Hf O O O O O Hf O O Hf O O O O Hf O O O Hf Hf O O O Hf O O O O Sn O O O Ce O Sn O O Sn O O Sn O O Ce Sn Sn O O O O O", "tags": "100010111010110001101101111100110011101101010001000101011110010100001000112212121111212222222122211212122112112211121222122111111112122211221221111111111111111111111111", "positions_angstrom": [[9.125, 3.302, 9.182], [0.514, 7.755, 7.825], [7.578, 5.099, 5.863], [5.448, 2.96, 7.218], [1.639, 7.689, 11.398], [6.96, 9.418, 5.646], [3.647, 2.947, 12.017], [9.406, 4.632, 10.061], [2.775, 0.447, 9.336], [1.35, 4.02, 5.279], [4.919, 5.158, 13.943], [0.034, 3.964, 6.263], [1.501, 1.226, 9.897], [4.69, 8.703, 12.432], [3.249, 5.728, 5.509], [6.077, 6.374, 8.117], [7.47, 6.648, 5.29], [9.729, 6.051, 9.354], [9.092, 1.737, 9.733], [3.808, 7.034, 6.273], [4.825, 3.112, 10.908], [5.854, 4.176, 11.531], [5.039, 7.69, 5.444], [10.279, 5.184, 12.603], [0.933, 8.33, 13.93], [7.741, 1.027, 10.214], [5.441, 1.704, 10.407], [6.652, 5.493, 11.089], [6.71, 7.757, 7.55], [0.316, 5.029, 7.455], [6.349, 0.563, 9.617], [7.196, 9.105, 14.957], [4.504, 6.445, 7.647], [2.979, 3.756, 7.35], [1.622, 1.553, 13.192], [3.392, 10.263, 10.694], [10.589, 4.477, 11.19], [4.164, 3.02, 8.174], [0.498, 8.174, 12.423], [4.012, 7.493, 15.168], [4.05, 3.232, 5.026], [1.927, 6.092, 9.366], [5.555, 2.891, 5.611], [2.929, 7.896, 16.263], [9.461, 0.794, 8.457], [3.743, 1.508, 8.583], [9.966, 0.881, 6.928], [5.819, 9.62, 10.14], [0.534, 10.145, 6.615], [2.902, 4.169, 5.759], [2.411, 9.718, 8.355], [6.163, 6.195, 9.72], [6.595, 4.036, 5.099], [6.705, 6.557, 12.353], [0.008, 2.388, 6.651], [8.125, 4.962, 10.92], [3.893, 7.752, 10.105], [3.399, 5.87, 11.818], [9.933, 6.844, 12.397], [0.559, 6.25, 8.466], [9.084, 4.483, 5.698], [4.483, 9.061, 10.872], [1.488, 8.949, 7.269], [4.336, 3.847, 9.536], [8.576, 0.774, 6.118], [6.12, 1.372, 5.436], [6.996, 5.216, 7.399], [7.029, 0.372, 6.372], [2.707, 6.778, 10.63], [2.605, 8.134, 6.383], [6.599, 0.377, 7.997], [6.583, 7.89, 5.926], [4.632, 4.495, 19.62], [3.526, 9.62, 19.972], [7.018, 6.177, 23.671], [2.099, 0.929, 21.865], [7.465, 6.242, 18.165], [3.21, 9.676, 22.147], [7.999, 9.393, 16.302], [9.876, 4.427, 21.666], [6.028, 9.74, 19.78], [2.22, 9.738, 18.371], [8.771, 9.666, 19.98], [10.123, 4.626, 19.52], [4.576, 2.679, 23.635], [0.772, 5.083, 15.785], [0.624, 0.925, 23.252], [4.629, 0.929, 21.671], [9.824, 2.678, 23.626], [3.213, 2.678, 22.156], [8.46, 6.176, 22.143], [9.823, 6.181, 23.622], [7.019, 9.672, 23.671], [3.472, 2.674, 19.952], [1.767, 2.677, 23.679], [5.874, 0.923, 23.256], [4.626, 4.426, 21.672], [3.776, 0.747, 17.934], [0.738, 8.435, 17.88], [7.345, 4.424, 21.864], [4.971, 0.943, 16.151], [5.873, 7.924, 23.249], [0.694, 6.234, 19.789], [5.874, 4.425, 23.257], [8.462, 2.676, 22.148], [8.658, 6.15, 19.984], [5.686, 2.722, 15.895], [2.096, 4.427, 21.865], [6.011, 5.947, 19.496], [6.598, 7.502, 14.802], [9.874, 7.925, 21.66], [7.346, 0.925, 21.861], [5.946, 10.132, 14.906], [3.58, 6.198, 20.034], [7.661, 2.562, 18.311], [0.621, 4.426, 23.254], [7.532, 9.596, 18.342], [3.21, 6.178, 22.149], [1.766, 6.179, 23.673], [9.878, 0.93, 21.664], [3.535, 8.027, 17.813], [4.624, 7.924, 21.665], [7.019, 2.673, 23.675], [4.952, 0.939, 19.564], [0.683, 3.013, 15.816], [0.67, 2.791, 19.594], [10.194, 0.932, 19.571], [8.661, 2.592, 20.017], [3.908, 4.259, 17.73], [1.114, 4.975, 13.51], [8.552, 4.366, 18.044], [0.621, 7.926, 23.246], [6.309, 0.819, 17.768], [2.093, 7.927, 21.854], [4.576, 9.674, 23.621], [8.46, 9.675, 22.141], [4.803, 7.856, 19.493], [1.741, 6.793, 16.126], [7.344, 7.926, 21.854], [1.768, 9.673, 23.671], [10.201, 7.911, 19.582], [9.825, 9.677, 23.616], [4.574, 6.179, 23.626], [10.417, 9.517, 11.739], [10.3, 10.619, 15.265], [4.838, 4.526, 15.947], [6.407, 5.411, 16.664], [8.811, 7.814, 18.05], [8.948, 4.814, 13.442], [10.35, 8.624, 15.885], [1.087, 0.881, 17.903], [8.299, 6.683, 13.868], [9.798, 1.866, 11.168], [8.82, 0.923, 18.077], [0.78, 0.764, 11.669], [5.99, 2.815, 19.384], [8.436, 8.738, 13.898], [3.097, 4.415, 13.208], [2.324, 9.416, 16.152], [2.886, 4.396, 15.22], [2.108, 2.815, 17.929], [1.31, 1.274, 15.115], [5.028, 7.135, 13.538], [9.619, 6.392, 15.439], [6.272, 7.973, 18.062], [3.162, 1.609, 15.631], [0.845, 9.762, 19.925], [0.829, 4.642, 17.727]]}, "run_times": ["melt and quench of 2 cells with the learned potential PET-MAD, 64 runs (168 atoms): 2,030 to 7,468 s each on 4 vCPUs (AMD EPYC, Intel Xeon).", "r²SCAN relaxation, 128 runs (168 atoms): 374 to 7,427 s each on 16 vCPUs (AMD EPYC, Intel Xeon).", "HSE06 single point, 3 runs (168 atoms): 549 to 1,929 s each on 16 vCPUs (AMD EPYC, Intel Xeon)."]}